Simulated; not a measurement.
{"formula": "NbO2", "space_group": "I4_1/a", "property": "sound speeds, the Debye temperature, and rough estimates of the thermal conductivity", "method": {"name": "Christoffel's equation for sound, starting from the crystal as relaxed in PBE", "program": "dft", "run_in": "PBE", "by_quantity": ["Debye temperature, longitudinal speed of sound, transverse speed of sound: PBE, from the elastic constants"], "in_general": "The elastic constants, from strained cells in the ground state's own method, give the speeds and the Debye temperature. Cahill's model gives the conductivity of a glass, and Slack's formula a rough one for the crystal, with no scattering calculated and the anharmonicity guessed from Poisson's ratio. In our test on 51 measured crystals, with r²SCAN's elastic constants, Slack's was typically off by a factor of 2.6, either way. The ground state's own program gives the stresses. Our own scripts fit the elastic constants to them, and apply the published formulas."}, "structure": {"origin_choice": 2, "cell": {"a": 13.785, "c": 6.044}, "sites": [["Nb", "16f", 0.1136, 0.124, 0.4741], ["Nb", "16f", 0.125, 0.3839, 0.2199], ["O", "16f", 0.0133, 0.374, -0.0137], ["O", "16f", 0.0262, 0.376, 0.5047], ["O", "16f", 0.1249, 0.0231, 0.7482], ["O", "16f", 0.1253, 0.0134, 0.2578]], "relaxed_in": "PBE", "starting_structure": "a measured one from the Crystallography Open Database"}, "values": {"longitudinal_sound_speed_of_a_polycrystal_in_km/s": 7.45, "shear_sound_speed_of_a_polycrystal_in_km/s": 3.77, "Debye_mean_of_the_sound_speeds_in_km/s": 4.21, "highest_sound_speed_in_any_direction_in_km/s": 7.8, "lowest_sound_speed_in_any_direction_in_km/s": 3.07, "acoustic_impedance_of_a_polycrystal_in_MRayl": 43.1, "Debye_temperature_from_the_elastic_constants_in_K": 548, "least_lattice_thermal_conductivity_at_300_K_by_Cahill's_model_in_W/(m_K)": 1.26, "lattice_thermal_conductivity_at_300_K_by_Slack's_formula_in_W/(m_K)": 3.1}, "notes_on_the_results": {"notes": ["Sound, from the elastic constants by the DFT code's PBE: in a polycrystal 7.45 km/s lengthwise and 3.77 in shear, from a bulk modulus of 212 GPa, a shear modulus of 82.0 GPa and a density of 5.78 g/cm³. Its acoustic impedance is 43.1 MRayl.", "The three waves' speeds in km/s are 7.68, 3.81 and 3.07 along a; 7.80, 3.81 and 3.81 along c. Over all directions they range from 3.07 to 7.80.", "Debye temperature: 548 K, from a mean speed of 4.21 km/s, which is over the single crystal's directions and weights the slowest waves most.", "Cahill's model gives 1.26 W/(m K) at 300 K for the conductivity that its lattice would have as a glass, which is roughly the least that it could have.", "Slack's formula gives 3.1 W/(m K) at 300 K, for 48 atoms in the primitive cell and a Grüneisen parameter of 1.96, which is only guessed from Poisson's ratio, 0.33. No scattering of phonons was calculated."]}, "run_times": {"this_calculation": ["PBE relaxation in a fixed cell for the elastic constants, 4 runs (48 atoms, 8×8×8 k-mesh): from 14 min (9 steps) to 38 min (7 steps) on 16 vCPUs (Intel Xeon), summing to 1.8 h."]}}